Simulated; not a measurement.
{"title": "A matched pair for the selective deposition of Mo: Mo(PhEt)₂, with no inhibitor, on Si₃N₄ and on SiO₂", "precursor": "Mo(PhEt)₂ [bis(ethylbenzene)molybdenum]", "co-reactant": "H₂ [hydrogen]", "series": ["Selective deposition: Mo(PhEt)₂ [bis(ethylbenzene)molybdenum], with no inhibitor, on two surfaces. The first is each member in turn, and the second is amorphous SiO₂ with 4.1 OH per nm²", "Selective deposition: each precursor, with no inhibitor, on two surfaces. The first is amorphous Si₃N₄ with 4.3 NH₂ and 4.3 NH per nm², and the second is amorphous SiO₂ with 4.1 OH per nm²"], "method": "Plane-wave PAW DFT, on periodic slabs. Learned potentials quenched any glass and proposed the poses and paths, and r²SCAN+rVV10 refined the lowest, so it gives the structures, bond lengths and charges. The other functionals' energies are single points on those structures, with hybrids only where the slab has a gap. A lower pose or path may exist, and only a few sorts of first reaction were searched.", "known_errors": "Such calculations failed our test of whether they predict a measured selectivity. A kinetic rule, which we fixed beforehand, turned their energies into a call of growth on one surface, on the other, or with no selectivity. It was right for 22 of 50 published cases (44%), where always saying “no selectivity” is right for 25. Of the 25 selective cases it got 6 and had 3 backwards, and it called 9 of the other 25 selective. Where all the functionals agreed it was right for 19 of 38. On 24 further cases it got 11, as does that same guess. This tests the slabs, the energies and that rule together, and says nothing of any one energy's accuracy. The simpler comparisons of rates that are given here weren't tested themselves, and neither they nor the methods' agreement should be read as a forecast of whether or where a film grows. Each surface is one small, ideal patch, which is taken to stay as it is. A rate is that of the most reactive site that was found, however scarce, so a face with few such sites can seem as reactive as one with many. Steps, grain boundaries, dirt, later reactions, the precursor's decomposition in the gas and the growth of nuclei are left out, so a ratio of first steps' rates isn't a film's selectivity. This method's transition states missed our check against measurements: r²SCAN+rVV10 put 18 of 19, mostly of small molecules on silicon and metals, lower against the gas than experiments do, and was off by 0.38 eV on average (76% of their mean size, or 3.7 decades in a rate at 250 °C), and rev-vdW-DF2 by 0.30 eV (59%). A second check judged r²SCAN+rVV10's mean errors by pass marks that we fixed beforehand. Its measurements are mostly of small molecules, and its desorptions mostly of weakly bound ones, near 200 K. The 55 free-energy barriers to desorption from metals were 22% off, mostly too high, which passes, but is no better than guessing one value for all (rev-vdW-DF2 was 30% off, mostly too low, and misses). Without Au and Ag r²SCAN+rVV10's error is 32%, which would miss. The 31 on bare oxides and graphite were 18% off, which passes (rev-vdW-DF2 was 29% off, and misses). The 20 prefactors of desorption were 1.5 decades off, mostly too high, which only just passes, but is no better than guessing one value for all. The 16 free-energy barriers to a first reaction on metals were 26% off, mostly too low, which misses (rev-vdW-DF2 was 26% off, mostly too low, and misses). The 14 free-energy barriers to a layer's decomposition on metals were 51% off, mostly too high, which misses, and is no better than guessing one value for all (rev-vdW-DF2 was 50% off, and misses). The worst was four times too high, in a perfect layer that left its fragments no free site, and 3 more layers gave no value. The 10 chances that a precursor reacts at a collision were 4.2 decades off, too high in 8, which misses, and is no better than guessing one value for all (rev-vdW-DF2 was 4.0 decades off, too high in 8, and misses). About half of those references are our estimates from the dose that saturates a face, whereas the calculation is for its best site. The 12 chances that H₂ or CH₄ reacts at a collision with a metal were 1.6 decades off, too high in 12, which passes (rev-vdW-DF2 was 1.0 decades off, too high in 10, and passes). The 43 full layers' densities were 27% off, which misses. On metals the outcome was right for 42 of 43 molecules that react on heating, and 18 of 27 that leave whole, which misses. Another 5 of its slowest cases hadn't ended. No rate was checked for a precursor of Mo, Ru or Hf, on a native oxide, or for any precursor on a layer. The Si₃N₄ slab isn't in its lowest form. The values here count from the slab as it was prepared, unless they say otherwise. The SiO₂ slab isn't in its lowest form. The values here count from the slab as it was prepared, unless they say otherwise.", "definitions": "Energies are electronic ones, in eV, with no zero-point term. A binding energy, a top and a reaction energy count from the surface and the molecule apart, and are negative where they lie lower. A reaction's top is its highest saddle, or what stands in for one, and its products may lie higher still. Its barrier is that top above the whole molecule's bound state, as it's given. No barrier was searched between that state and the gas or a path's start, so the desorption barrier is taken as the binding's size. A reaction's values are those of the site where its path was followed, and its product may lie lower at another. A table of the fastest reaction's rates takes each method's own fastest at each temperature. A star marks what is bound to the surface, and ·H a molecule or ligand that has taken up a hydrogen.", "rates": {"about": "Rates are by transition-state theory, from each named method's energies on r²SCAN+rVV10's structures, with a value for each temperature. The spread is the range of the methods' logarithms. rev-vdW-DF2 and optB88-vdW are close kin, so their agreement shows little. Gases are ideal, with their translation, rigid rotation, symmetry number and spin. Calculated vibrations are r²SCAN+rVV10's harmonic ones, of the whole molecule and of the surface's light atoms that it engages. A small imaginary one counts as real, and any under 50 cm⁻¹ is raised to that. Estimated vibrations come from a rule of ours, which turns a gas's rigid motions into soft vibrations and is fitted to calculated ones, so their prefactors are only typical ones. On 919 calculated states, most of them outside that fit, it misses the free energy's thermal part by 12% on average (about 13-fold in a rate at 280 °C), and by far more with bulky ligands, so it's shifted to match a like calculated state where there is one. Where H₂ meets a precursor's fragment, the estimate for a top or an added product is instead the median of the like calculated ones, which misses those by 7% on average. Every site is taken to cover 0.2 nm², to match the calculated one, to ignore its neighbours and to trap each molecule that strikes it while it's empty. Desorption follows from that by detailed balance. “At once” marks a constant over kT/h, about 10¹³ s⁻¹, where this theory fails and no spread is given. A reaction's rate is how fast an unreacted site is converted for good, if that were its only reaction. A product can fall back until its by-product leaves, or until a further step uses it up, which is assumed to take a second. Only the time that a site spends unreacted is counted, so a rate can exceed that step's. The rate includes the wait for a molecule, so it can't exceed the collisions, and methods that all reach that limit may still differ on the barrier. Tunnelling, other conformers and a weakly bound molecule's free gliding are left out, so the spread isn't the whole error. These are single steps on an ideal face, and not rates of growth.", "celsius": [150, 250, 350], "pressures_Pa": {"precursor": 10, "co-reactant": 100}}, "surfaces": {"Si₃N₄": {"is": "amorphous Si₃N₄ with 4.3 NH₂ and 4.3 NH per nm²", "note": "This is one patch of 1.2 nm² of one glass, whose sites differ from each other and from other patches'. Its top has tetrahedra that share an edge, which may be unusually reactive.", "slab's_band_edges_from_the_vacuum_eV": {"r²SCAN+rVV10": {"highest_filled": -4.53, "lowest_empty": -0.76}, "HSE06-D3(BJ)": {"highest_filled": -5.15, "lowest_empty": -0.75}}}, "SiO₂": {"is": "amorphous SiO₂ with 4.1 OH per nm²", "note": "This is one patch of 1.5 nm² of one glass, whose sites differ from each other and from other patches'. It has strained small rings, and hollows about 5 Å deep.", "slab's_band_edges_from_the_vacuum_eV": {"r²SCAN+rVV10": {"highest_filled": -8.15, "lowest_empty": -1.93}, "HSE06-D3(BJ)": {"highest_filled": -9.09, "lowest_empty": -1.75}}}}, "precursor_on_the_clean_surfaces": {"SiO₂": {"whole_molecule": {"held_by": "no bond or hydrogen bond, going by distances", "shortest_distances_Å": {"its Mo to the face's H": 2.83}, "bader_charge_of_the_bound_molecule_e": 0.12, "binding_energy_eV": {"r²SCAN+rVV10": -1.25, "rev-vdW-DF2": -1.07, "optB88-vdW": -1.46, "HSE06-D3(BJ)": -1.32, "ωB97M-V": -1.36, "spread": "0.39 eV (31%)"}, "vibrations": "calculated", "desorption": {"log10_rate_constant_per_second": {"r²SCAN+rVV10": [5.3, 7.8, 9.5], "rev-vdW-DF2": [7.4, 9.5, 10.9], "optB88-vdW": [2.8, 5.8, 7.8], "HSE06-D3(BJ)": [4.4, 7.1, 8.9], "ωB97M-V": [4.0, 6.8, 8.6], "spread": [4.6, 3.7, 3.1]}}}, "fastest_reaction_by_r²SCAN+rVV10_at_250_C": {"equation": "O–H* + Mo(PhEt)₂ → O–Mo(PhEt)(PhEt·H)*", "doubts": ["Its top is the highest structure on the lowest way through all that DFT's search calculated, and may be no true saddle.", "Some of these results are doubtful; see the notes after them."], "sort": "addition of the face's O–H to its PhEt ligand and its Mo", "lengths_at_its_top_Å": {"O–H, parting": 2.18, "H–C, forming": 1.13, "Mo–O, forming": 3.33}, "bader_charge_of_the_gas's_atoms_at_its_end_e": 0.81, "reaction_energy_eV": {"r²SCAN+rVV10": -1.13, "rev-vdW-DF2": -1.01, "optB88-vdW": -1.49, "HSE06-D3(BJ)": -1.05, "spread": "0.48 eV (42%)"}, "vibrations": "calculated", "notes_on_the_results": {"doubts": ["An approximate top stands in for its transition state, so its rate is rough. By r²SCAN+rVV10 at 250 °C its product mostly falls back, so its rate rests on the assumed further step, and would be higher if that is quicker.", "Its reaction energy is that of a lower form of the product, to which no way was calculated."]}}, "other_reactions": [{"equation": "Mo(PhEt)₂ → Mo(PhEt)* + PhEt", "doubts": ["Some of these results are doubtful; see the notes after them."], "notes_on_the_results": {"doubts": ["Its top is a constrained structure, and no saddle."]}}]}}, "co_reactant_on_what_the_precursor_leaves_at_250_C": {"Si₃N₄": {"the_fragment": "It's the product of Mo(PhEt)₂ → Mo(PhEt)* + PhEt. The fragment is taken as given, and may form too slowly, or last too briefly, to matter. An atom that is called the face's may be the fragment's.", "cell": "1.16 nm², 124 atoms before the gas, 1×1 k-points and 510 eV", "doubts": ["Some of these results are doubtful; see the notes after them."], "whole_molecule": {"held_by": "no bond or hydrogen bond, going by distances", "shortest_distances_Å": {"its H to the face's Mo": 3.03}, "bader_charge_of_the_bound_molecule_e": -0.04, "binding_energy_eV": {"r²SCAN+rVV10": -0.12, "rev-vdW-DF2": -0.12, "optB88-vdW": -0.14, "HSE06-D3(BJ)": -0.13, "spread": "0.02 eV (17%)"}, "vibrations": "calculated", "desorption": {"log10_rate_constant_per_second": {"r²SCAN+rVV10": ["at once", "at once", "at once"], "rev-vdW-DF2": ["at once", "at once", "at once"], "optB88-vdW": ["at once", "at once", "at once"], "HSE06-D3(BJ)": ["at once", "at once", "at once"]}}}, "fastest_reaction_by_r²SCAN+rVV10_at_250_C": {"equation": "Mo(PhEt)* + H₂ → Mo(H₂)* + PhEt, with the co-reactant's H–H bond parted", "doubts": ["Some of these results are doubtful; see the notes after them."], "sort": "displacement of the fragment's PhEt", "lengths_at_its_top_Å": {"Mo–C, parting": 2.86, "Mo–H, forming": 2.1}, "barrier_eV": {"r²SCAN+rVV10": 1.58, "rev-vdW-DF2": 1.54, "optB88-vdW": 1.52, "HSE06-D3(BJ)": 1.66, "spread": "0.14 eV (9%)"}, "top_eV": {"r²SCAN+rVV10": 1.46, "rev-vdW-DF2": 1.42, "optB88-vdW": 1.37, "HSE06-D3(BJ)": 1.53, "spread": "0.16 eV (11%)"}, "reaction_energy_with_the_by_product_in_the_gas_eV": {"r²SCAN+rVV10": 1.55, "rev-vdW-DF2": 1.8, "optB88-vdW": 1.76, "HSE06-D3(BJ)": 1.51, "spread": "0.29 eV (19%)"}, "vibrations": "calculated", "log10_prefactor_per_second_at_250_C": 12.5, "notes_on_the_results": {"doubts": ["The total spin changes on its way, and that crossing wasn't calculated."]}}, "log10_rate_of_the_fastest_reaction_per_site_per_second": {"r²SCAN+rVV10": [-13.4, -10.0, -7.7], "rev-vdW-DF2": [-13.0, -9.6, -7.4], "optB88-vdW": [-12.4, -9.2, -7.0], "HSE06-D3(BJ)": [-14.3, -10.7, -8.3], "spread": [1.9, 1.5, 1.3]}, "notes_on_the_results": {"doubts": ["D3's coefficients for Mo switch near these structures, by a step of about 0.10 eV for each such atom, so HSE06-D3(BJ)'s values are less sure."]}}}}